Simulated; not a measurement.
{"formula": "CaMgCrO4F", "space_group": "C2/c", "property": "band gap", "method": {"name": "HSE06, without phonons or spin–orbit coupling", "program": "dft", "known_error": "In our tests on 44 magnetic insulators of 3d metals, HSE06 missed the measured gap, mostly an edge of absorption, by 0.7 eV on average, and was usually too wide."}, "notes": ["HSE06's band edges were sought on its k-mesh, at points where the ground state's bands lie at or near their edges, and where its own levels pointed to a narrower gap. So a place that symmetry doesn't fix is usually taken from those bands, and is only rough.", "Excitations within a partly filled d shell can absorb light far below this gap.", "Coordinates of k are in the reciprocal axes of the conventional cell.", "The remaining notes are on the crystal's structure and ground state.", "r²SCAN+U can choose the wrong magnetic order, or give one to a crystal that really has none."], "caution": "The crystal's structure or ground state is in some doubt; see the notes after the results.", "values": {"band_gap_eV": 2.52, "gap_type": "indirect", "valence_top_at": "zone-boundary point k = (0.5, 0.5, −0.5)", "conduction_bottom_at": "Γ", "least_direct_gap_eV": 2.64, "least_direct_gap_at": "near k = (0.32, 0, −0.28)", "sizes_of_the_largest_moments_within_atomic_spheres_μB": {"Cr": 0.78}}, "structure": {"cell": {"a": 6.661, "b": 8.969, "c": 7.075, "beta": 112.92}, "sites": [["Ca", "4e", 0, 0.3323, 0.25], ["Mg", "4a", 0, 0, 0], ["Cr", "4e", 0, 0.6777, 0.25], ["O", "8f", 0.1128, 0.212, 0.6205], ["O", "8f", 0.1742, 0.441, 0.922], ["F", "4e", 0, 0.0813, 0.25]], "relaxed_in": "r²SCAN+U (U = 1 eV on Cr)", "starting_structure": "a calculated one from the Open Quantum Materials Database"}, "ground_state": {"method": "r²SCAN+U", "program": "dft", "energy_above_hull_meV_per_atom": 51, "band_gap_eV": 0.71, "magnetic_order": "antiferromagnetic", "kind_of_order_is_decided_in_this_method": false}, "notes_on_the_results": {"notes": ["The remaining notes are on the crystal's structure and ground state.", "The magnetic order is undecided, since the lowest states are too close to rank with confidence.", "The gap depends on the order: in r²SCAN+U and on the same k-points, another state, with a net moment of 1.0 μB per formula unit, has a gap that is 0.27 eV narrower."]}, "run_times": {"this_property": ["HSE06 single point with band energies (16 atoms, 45 k-points, bands at 7 k-points, spin-polarised): 74 s on 16 vCPUs (AMD EPYC)."]}}